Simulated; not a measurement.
{"formula": "Sr2Mg15Zn2", "space_group": "R-3m", "property": "plasma frequency and Fermi velocity", "method": {"name": "r²SCAN", "program": "The DFT code and BoltzTraP2 26.3.1", "known_error": "In our tests on 28 metals, its plasma frequencies missed the measured ones by 13% in the median and were mostly too high, most of all in the magnets Fe and FeSn, at 1.7 and 2.6 times the measured."}, "notes": ["BoltzTraP2 interpolated the bands from 7391 irreducible k-points. The sums over the Fermi surface are at 300 K, without spin–orbit coupling. The plasma frequency is Drude's, unscreened. All electrons are taken to have one mean free path λ, which isn't calculated. Correlations that make electrons heavier are left out."], "values": {"plasma_frequency_eV": 3.79, "rms_fermi_velocity_1e5_m_per_s": 5.45, "resistivity_times_mean_free_path_1e-16_ohm_m2": 20.1, "lowest_plasma_frequency_eV": 3.49, "highest_plasma_frequency_eV": 4.33, "resistivity_times_mean_free_path_along_best_axis_1e-16_ohm_m2": 15.6, "resistivity_times_mean_free_path_along_worst_axis_1e-16_ohm_m2": 23.4}, "structure": {"cell": {"a": 10.331, "c": 15.215}, "sites": [["Sr", "6c", 0, 0, 0.3314], ["Mg", "9d", 0.5, 0, 0.5], ["Mg", "18f", 0.2915, 0, 0], ["Mg", "18h", 0.1658, 0.8342, 0.1797], ["Zn", "6c", 0, 0, 0.0905]], "relaxed_in": "r²SCAN", "starting_structure": "a calculated one from the Alexandria database"}, "ground_state": {"method": "r²SCAN", "program": "dft", "energy_above_hull_meV_per_atom": 61, "magnetic_order": "none"}, "notes_on_the_results": {"notes": ["The plasma frequency is 3.49 eV in the ab plane and 4.33 along c, with a root mean square of 3.79. On their own k-mesh, these sums have 0.46 states per eV and atom at the Fermi level.", "The resistivity times λ is 23.4 × 10⁻¹⁶ Ω m² in the ab plane and 15.6 along c, with a harmonic mean of 20.1."]}, "run_times": {"this_property": ["r²SCAN single point with band energies, 18 runs (19 atoms, 108 k-points): from 9 s (bands at 26 k-points) to 2.9 min (bands at 1,478 k-points) on 16 vCPUs, summing to 21 min.", "BoltzTraP2, band interpolation and Boltzmann transport, 6 runs (19 atoms): from 2 s (8 bands, 26 irreducible k-points) to 58 s (10 bands, 2,891 irreducible k-points) on 4 vCPUs (AMD EPYC), summing to 81 s.", "BoltzTraP2, band interpolation and Boltzmann transport (19 atoms, 10 bands, 7,391 irreducible k-points): 3.9 min on 32 vCPUs (AMD EPYC).", "Together these used 7.8 vCPU-hours."]}}